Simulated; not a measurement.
{"formula": "PaCl4F", "space_group": "I4/m", "property": "Bader charges", "method": {"name": "r²SCAN+rVV10, with Bader's analysis of the density", "program": "our DFT code", "known_error": "In our tests on over 100 crystals, our DFT code's and VASP's mean charges of an element differed by 0.01 e in the median, and by about 0.3 e at most, in perchlorates, where our DFT code's match a calculation with all the electrons."}, "notes": ["A Bader charge is not an oxidation state: in a salt it's usually smaller, and in an alloy it also counts how the atoms share the space.", "Our own script averages the atoms' charges, and gives any maximum of the density on a bond between two like atoms of a non-metal or metalloid to those atoms.", "The values leave out spin–orbit coupling.", "The remaining notes are on the crystal's structure and ground state.", "Few compounds of Pa have been made, so a missing competing phase is likelier than usual.", "Where empty 5f levels set the gap, that in r²SCAN+rVV10 can be far narrower than a hybrid functional's, and we haven't tested it against measurement.", "With spin–orbit coupling a gap in r²SCAN+rVV10 is usually too narrow, so it needn't be nearer the real one than the gap without."], "values": {"mean_charges_e": {"Pa": 2.8, "Cl": -0.52, "F": -0.73}, "mean_basin_volumes_Å3": {"Pa": 17.4, "Cl": 33.1, "F": 16.4}}, "structure": {"cell": {"a": 8.584, "c": 4.516}, "sites": [["Pa", "2a", 0, 0, 0], ["Cl", "8h", 0.0797, 0.2799, 0], ["F", "2b", 0, 0, 0.5]], "relaxed_in": "r²SCAN+rVV10", "starting_structure": "a calculated one from the Alexandria database"}, "ground_state": {"method": "r²SCAN+rVV10", "program": "our DFT code", "energy_above_hull_meV_per_atom": 23, "magnetic_order": "none"}, "run_times": {"this_property": ["Our DFT code, r²SCAN+rVV10 single point with Bader charges (6 atoms, 256 k-points): 41 s on 4 vCPUs (Intel Xeon)."]}}